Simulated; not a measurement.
{"formula": "Al9CrO12(BO3)2", "space_group": "P1", "property": "dielectric response", "method": {"name": "r²SCAN+U (U = 1 eV on Cr) finite displacements for the vibrations and the Born charges, by forces and Berry phases, and HSE06 perturbation theory for the electronic permittivity, at 0 K, in its magnetic order", "program": "dft", "known_error": "In our tests of this method on magnetic insulators in which HSE06 gave a value, most of them with a U, the electronic permittivity was typically 5% from the measured one (12 crystals, whose mean errors reached 10%), and the static one typically 7% (15, many measured at room temperature, whose mean errors reached 21%)."}, "notes": ["Perturbation theory here doesn't take r²SCAN with spin, so the electronic permittivity is HSE06's, on the same structure.", "The indices and the reflectance, at normal incidence, hold well below the gap and above the vibrations, and the polarisability is by Clausius and Mossotti's relation. A single permittivity is a mean over directions, and the single index and the reflectance follow from the mean electronic permittivity. The principal indices are listed lowest first, and the birefringence is their spread.", "Tensors have x along a and y in the plane of a and b, and a Born tensor is that of the atom at its site's listed position, with a row for each direction of the field. An element's sites are numbered in the structure's order.", "The listed frequencies are harmonic, at Γ and transverse, with each degenerate set given once. Stability away from Γ wasn't calculated.", "The static permittivity is for a cell that keeps its shape, so it leaves out any part from a piezoelectric strain.", "The remaining notes are on the crystal's structure and ground state.", "In our tests on oxides, the gap in r²SCAN with a U missed measured ones by 0.5 eV on average, and was about as often too wide as too narrow.", "r²SCAN+U can choose the wrong magnetic order, or give one to a crystal that really has none."], "caution": "The crystal's structure or ground state is in some doubt; see the notes after the results.", "structure": {"cell": {"a": 5.722, "b": 7.715, "c": 8.049, "alpha": 90.11, "beta": 110.69, "gamma": 90.12}, "sites": [["Al", "1a", 0, 0, 0], ["Al", "1a", 0.0391, 0.3507, 0.0849], ["Al", "1a", 0.1074, 0.1831, 0.7199], ["Al", "1a", 0.1812, -0.0037, 0.3721], ["Al", "1a", 0.2913, 0.5009, 0.6008], ["Al", "1a", 0.3728, 0.6835, 0.2575], ["Al", "1a", 0.4436, 0.8495, 0.8956], ["Al", "1a", 0.4829, 0.5019, 0.9784], ["Al", "1a", 0.8755, 0.6831, 0.2549], ["Cr", "1a", 0.6043, 0.185, 0.7192], ["B", "1a", 0.7256, 0.9594, 0.4553], ["B", "1a", 0.7537, 0.4642, 0.518], ["O", "1a", 0.0746, 0.8169, 0.1517], ["O", "1a", 0.093, 0.1468, 0.1933], ["O", "1a", 0.1915, 0.9834, 0.8703], ["O", "1a", 0.192, 0.6108, 0.3965], ["O", "1a", 0.2718, 0.1091, 0.5745], ["O", "1a", 0.293, 0.4842, 0.1098], ["O", "1a", 0.3846, 0.6472, 0.7839], ["O", "1a", 0.3991, 0.3193, 0.8266], ["O", "1a", 0.4828, 0.8976, 0.3929], ["O", "1a", 0.5483, 0.7455, 0.1052], ["O", "1a", 0.5729, 0.404, 0.5813], ["O", "1a", 0.6797, 0.9769, 0.8738], ["O", "1a", 0.6931, 0.591, 0.3936], ["O", "1a", 0.7946, 0.0866, 0.5797], ["O", "1a", 0.8058, 0.4834, 0.1051], ["O", "1a", 0.8991, 0.8954, 0.3879], ["O", "1a", 0.9439, 0.2473, 0.8753], ["O", "1a", 0.9935, 0.3991, 0.5836]], "relaxed_in": "r²SCAN+U (U = 1 eV on Cr)", "starting_structure": "a calculated one from the Materials Project"}, "values": {"static_permittivity": 6.37, "electronic_permittivity": 2.65, "ionic_permittivity": 3.72, "refractive_index": 1.63, "principal_refractive_indices": [1.61, 1.623, 1.648], "birefringence": 0.038, "reflectance_below_the_gap": 0.057, "electronic_polarisability_Å3_per_formula_unit": 28.1, "static_permittivity_tensor": [[5.6, -0.05, 0.07], [-0.05, 6.71, -0.2], [0.07, -0.2, 6.79]], "electronic_permittivity_tensor": [[2.71, -0.01, 0.01], [-0.01, 2.64, -0.01], [0.01, -0.01, 2.59]], "born_charges_e": [{"site": "Al1", "mean": 2.64, "tensor": [[2.48, -0.11, 0.05], [-0.15, 2.55, -0.39], [0.11, -0.49, 2.89]]}, {"site": "Al2", "mean": 2.67, "tensor": [[2.46, 0.08, 0.16], [-0.03, 2.94, 0.35], [-0.04, 0.3, 2.6]]}, {"site": "Al3", "mean": 2.88, "tensor": [[3.51, 0.04, -0.11], [0.17, 2.69, -0.21], [0.01, -0.28, 2.45]]}, {"site": "Al4", "mean": 2.92, "tensor": [[2.84, 0.1, 0.2], [-0.04, 2.7, 0.34], [-0.05, 0.24, 3.23]]}, {"site": "Al5", "mean": 2.84, "tensor": [[2.86, -0.08, 0.1], [-0.12, 2.76, -0.31], [0.08, -0.22, 2.91]]}, {"site": "Al6", "mean": 3.0, "tensor": [[3.1, -0.03, -0.04], [-0.24, 3.03, 0], [-0.04, 0.15, 2.86]]}, {"site": "Al7", "mean": 2.66, "tensor": [[2.5, 0, -0.04], [0.18, 3.1, -0.26], [-0.12, -0.3, 2.39]]}, {"site": "Al8", "mean": 2.71, "tensor": [[2.46, -0.12, -0.12], [0.04, 2.82, 0.41], [0.04, 0.52, 2.85]]}, {"site": "Al9", "mean": 3.01, "tensor": [[3.11, 0, 0.02], [0.24, 3.03, 0], [0.04, 0.17, 2.88]]}, {"site": "Cr", "mean": 2.84, "tensor": [[3.2, -0.11, 0.14], [-0.26, 2.77, -0.09], [0.17, -0.17, 2.57]]}, {"site": "B1", "mean": 2.24, "tensor": [[2.84, -0.18, -0.19], [0.07, 1.93, 1.24], [0.08, 1.33, 1.94]]}, {"site": "B2", "mean": 2.22, "tensor": [[2.98, 0, 0], [0.25, 1.83, -1.2], [-0.18, -1.22, 1.84]]}, {"site": "O1", "mean": -1.92, "tensor": [[-1.82, 0.01, 0.01], [0.03, -2.08, 0.35], [-0.01, 0.32, -1.85]]}, {"site": "O2", "mean": -1.8, "tensor": [[-1.07, 0.03, -0.11], [0.03, -2.13, 0.25], [0, 0.34, -2.19]]}, {"site": "O3", "mean": -1.77, "tensor": [[-2.04, 0.37, 0.27], [0.31, -1.74, 0.34], [0.21, 0.45, -1.52]]}, {"site": "O4", "mean": -1.89, "tensor": [[-1.91, 0, 0], [0.02, -1.7, 0.46], [-0.01, 0.34, -2.05]]}, {"site": "O5", "mean": -1.84, "tensor": [[-2.09, -0.18, -0.32], [-0.11, -1.44, -0.48], [-0.22, -0.43, -2.0]]}, {"site": "O6", "mean": -1.83, "tensor": [[-2.01, -0.35, 0.26], [-0.31, -1.82, -0.34], [0.23, -0.46, -1.65]]}, {"site": "O7", "mean": -1.8, "tensor": [[-1.08, 0.06, -0.01], [-0.01, -2.28, -0.32], [-0.01, -0.31, -2.04]]}, {"site": "O8", "mean": -1.86, "tensor": [[-1.94, 0.26, 0.21], [0.19, -2.0, -0.42], [0.13, -0.43, -1.63]]}, {"site": "O9", "mean": -1.77, "tensor": [[-2.33, -0.13, -0.4], [-0.2, -1.58, -0.53], [-0.52, -0.5, -1.39]]}, {"site": "O10", "mean": -1.9, "tensor": [[-1.77, 0.01, 0.01], [-0.03, -1.83, 0.16], [0.01, 0.17, -2.1]]}, {"site": "O11", "mean": -1.72, "tensor": [[-2.22, -0.19, 0.43], [-0.3, -1.67, 0.68], [0.53, 0.66, -1.27]]}, {"site": "O12", "mean": -1.76, "tensor": [[-1.78, -0.32, -0.22], [-0.36, -1.91, 0.55], [-0.19, 0.64, -1.57]]}, {"site": "O13", "mean": -1.81, "tensor": [[-1.67, 0, 0], [-0.07, -1.84, 0.93], [0.04, 0.89, -1.93]]}, {"site": "O14", "mean": -1.73, "tensor": [[-1.73, 0.22, 0.27], [0.09, -1.67, -0.96], [0.07, -0.99, -1.79]]}, {"site": "O15", "mean": -1.79, "tensor": [[-1.95, 0.35, -0.25], [0.32, -1.8, -0.33], [-0.24, -0.44, -1.62]]}, {"site": "O16", "mean": -1.85, "tensor": [[-2.48, 0.2, 0.48], [0.2, -1.63, -0.56], [0.51, -0.55, -1.44]]}, {"site": "O17", "mean": -1.86, "tensor": [[-1.96, -0.11, -0.33], [-0.07, -1.54, -0.22], [-0.22, -0.22, -2.08]]}, {"site": "O18", "mean": -1.75, "tensor": [[-2.47, 0.18, -0.45], [0.14, -1.5, 0.54], [-0.42, 0.49, -1.27]]}], "infrared_active_frequencies_cm-1": [121, 143, 173, 179, 185, 196, 202, 208, 221, 233, 234, 241, 243, 252, 260, 262, 271, 279, 291, 297, 308, 312, 328, 333, 337, 347, 352, 355, 363, 374, 377, 385, 419, 419, 422, 441, 446, 451, 464, 474, 476, 494, 499, 504, 509, 514, 517, 539, 548, 558, 571, 576, 581, 589, 593, 596, 611, 617, 640, 658, 661, 669, 675, 684, 686, 710, 724, 728, 740, 763, 766, 784, 788, 846, 871, 875, 883, 887, 897, 899, 933, 1014, 1019, 1268, 1278, 1332, 1401], "permittivity_that_each_adds": [0.02, 0.31, 0.02, 0.09, 0.01, 0.09, 0.01, 0.01, 0.0, 0.01, 0.04, 0.01, 0.01, 0.02, 0.04, 0.0, 0.02, 0.03, 0.01, 0.04, 0.0, 0.0, 0.01, 0.16, 0.03, 0.13, 0.01, 0.02, 0.01, 0.02, 0.0, 0.0, 0.02, 0.03, 0.05, 0.01, 0.02, 0.01, 0.05, 0.04, 0.11, 0.07, 0.02, 0.03, 0.22, 0.27, 0.11, 0.11, 0.06, 0.0, 0.02, 0.04, 0.17, 0.11, 0.15, 0.09, 0.03, 0.01, 0.0, 0.02, 0.03, 0.04, 0.0, 0.01, 0.01, 0.03, 0.02, 0.02, 0.0, 0.04, 0.0, 0.08, 0.09, 0.0, 0.04, 0.0, 0.05, 0.0, 0.05, 0.01, 0.0, 0.0, 0.0, 0.03, 0.05, 0.04, 0.03], "other_optical_frequencies_cm-1": [], "highest_polar_longitudinal_frequency_cm-1": 1433}, "ground_state": {"method": "r²SCAN+U", "program": "dft", "energy_above_hull_meV_per_atom": 7, "magnetic_order": "ferromagnetic", "kind_of_order_is_decided_in_this_method": false}, "notes_on_the_results": {"notes": ["Of the 3.72 that the ions add to the mean permittivity, 0.31 comes from the vibration at 143 cm⁻¹ (kinetic energy 83% O and 14% Al). The polar vibrations' mean frequency, weighted by what each adds and taken over inverse squares, is 321 cm⁻¹.", "The lowest optical vibration's kinetic energy is 72% O and 21% Al, and the highest one's 69% B and 30% O.", "For comparison, the crystal was relaxed again and calculated wholly in PBEsol, with a U of 2.8 eV on Cr. Its volume there is 0.7% larger. Its gap on the k-mesh is then 3.53 eV. That gives a mean electronic permittivity of 2.88 and a static one of 6.56, with the lowest vibration at 119 cm⁻¹. That relaxation, and any run in PBEsol with phonons or Berry phases, count in this record's times, but not in its values.", "The remaining notes are on the crystal's structure and ground state.", "The magnetic order is undecided, since the lowest states are too close to rank with confidence.", "The gap depends on the order: in r²SCAN+U and on the same k-points, another state, with opposed spins and no net moment, has a gap that is 0.10 eV wider."]}, "run_times": {"this_property": ["r²SCAN+U finite-difference Γ-point phonons with their ground state (30 atoms, 32 k-points, spin-polarised): 33 min on 16 vCPUs (Intel Xeon).", "r²SCAN+U single point with Berry-phase polarisation, 181 runs (30 atoms, 36 k-points, spin-polarised): 9 to 44 s each on 16 vCPUs, summing to 59 min.", "HSE06 single point (30 atoms, 12 k-points, spin-polarised): 38 s on 16 vCPUs (Intel Xeon).", "HSE06 DFPT permittivity and Born charges with their ground state (30 atoms, 12 k-points, further k-points of its own for the field's response, spin-polarised): 5.7 min on 32 vCPUs (Intel Xeon).", "PBEsol+U single point, 2 runs (30 atoms, spin-polarised): 23 s (32 k-points) and 40 s (144 k-points) on 16 vCPUs (Intel Xeon).", "PBEsol+U relaxation (30 atoms, 32 k-points, spin-polarised, 6 steps): 29 s on 16 vCPUs (Intel Xeon).", "PBEsol+U single point with band energies, 3 runs (30 atoms, 144 k-points, spin-polarised): from 31 s (bands at 45 k-points) to 1.8 min (bands at 145 k-points) on 16 vCPUs, summing to 4.1 min.", "PBEsol+U DFPT Γ-point phonons, permittivity and Born charges with their ground state (30 atoms, 32 k-points, further k-points of its own for the field's response, spin-polarised): 3.7 min on 16 vCPUs (Intel Xeon).", "Together these used 30 vCPU-hours."]}}